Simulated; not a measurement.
{"formula": "GaAlSb2", "space_group": "P-4m2", "property": "a dopant's or impurity's charge states, levels and formation energy", "of": {"defect": "Pd on Ga's site"}, "series": ["Guests on Ga's site in GaAlSb2 (P-4m2)", "Pd on Ga's site in different crystals"], "results": {"r²SCAN+rVV10": {"method": {"name": "r²SCAN+rVV10 supercell at one k-point, searched from several starting structures in PBEsol, corrected for its size, and set against HSE06's band edges, with the energies of the states that are stable or nearly so from a larger supercell of 96 atoms at four k-points", "program": "VASP 6.6.1 for the supercells and the alignment of the band edges, and our DFT code for the host's permittivities, gap in HSE06 and competing phases, with our own scripts for the search, the relaxations and the size correction", "known_error": "As it's run here, against 33 measured levels of 4d and 5d metals on a site (21 in Si or Ge), this method was 0.18 eV off on average, or 14% of the gap (35% at worst), and mostly too high, where guessing mid-gap is 26% off. Any that it didn't find in the gap (5) count as at its edge. That passed our mark. The tests of the method as it's run here weren't blind: the calculation, and our rules for which values count, were refined after results on those cases had been seen, though nothing was fitted to them. Formation energies were checked only for 8 interstitial 3d metals in Si, and were 0.43 eV (16%) from measured ones on average, and mostly too low.", "formation_energies": "They are VASP's, all raised by 0.05 eV, which is our DFT code's difference from it on single points at a charge of −1, each with its own elements. That is because VASP's PAW files here are lighter."}, "values": {"host_band_gap_in_HSE06_eV": 1.09, "stable_charges": [0, -1, -2], "further_charges_may_be_stable": true, "transition_levels": [{"charges": "0/-1", "above_valence_band_eV": null, "below_conduction_band_eV": null}, {"charges": "-1/-2", "above_valence_band_eV": 0.91, "below_conduction_band_eV": 0.18}], "formation_energy_with_fermi_level_at_valence_band_top_eV": {"0": 2.69, "-1": 3.03, "-2": 3.95, "-3": 5.44}, "formation_energy_with_fermi_level_in_mid_gap_eV": 2.49, "growth_for_these_energies": {"favours_the_defect": "most", "chemical_potentials_from_elements_at_0_K_eV": {"Pd": -1.36, "Ga": -0.41}, "in_equilibrium_with": ["elemental Sb", "solid GaSb from the Materials Project", "solid AlSb from the Materials Project", "solid PdAl from the Materials Project"]}, "unpaired_electrons": {"0": 1, "-1": null, "-2": 1}}, "bader_charges": {"method": "Bader's partition of r²SCAN+rVV10's density in our DFT code, on VASP's structures and spins, in units of e. They are usually much smaller than formal charges.", "by_the_cell's_charge": {"0": {"guest": -0.42, "atom_that_it_replaces": 0.4, "nearest_neighbours": [{"element": "Sb", "count": 4, "mean_charge": -0.92, "in_the_perfect_crystal": -1.12}]}, "−1": {"guest": -0.47, "atom_that_it_replaces": 0.4, "nearest_neighbours": [{"element": "Sb", "count": 4, "mean_charge": -0.98, "in_the_perfect_crystal": -1.12}]}, "−2": {"guest": -0.49, "atom_that_it_replaces": 0.4, "nearest_neighbours": [{"element": "Sb", "count": 4, "mean_charge": -1.05, "in_the_perfect_crystal": -1.12}]}}}, "second_code": {"method": "Our DFT code repeated the stable states in r²SCAN+rVV10 as single points on VASP's structures and spins, with its own PAW files and its own energies of the elements. It then searched each for a lower electronic state, with the spin free and the atoms held. The structures, the band edges, any change in a larger supercell and any hydrogen-like estimate are taken from the first calculation, so those aren't checked.", "levels_above_valence_band": {"(−1/−2)": {"VASP_eV": 0.91, "dft_eV": 0.91, "difference_as_percent_of_the_gap": 0.0}}, "formation_energy_from_the_elements_in_mid_gap": {"VASP_eV": 1.49, "dft_eV": 1.54, "difference_as_percent": 3.4}, "search_by_charge": {"0": "It found no state more than 0.05 eV lower.", "−1": "It found no state more than 0.05 eV lower.", "−2": "It found no state more than 0.05 eV lower."}}, "g0w0": {"method": "Our DFT code ran G₀W₀ from r²SCAN, without spin–orbit coupling, on the host's own cell, with a k-mesh of 5×5×3, and on the defect's closed shells, with the supercell's 48 sites and one k-point. A closed shell's quasiparticle gives the level with the atoms held, and our own code corrects that for the cell's size, taking its charge as a point. VASP's energy of the relaxation that follows is added where an electron leaves, and subtracted where one arrives. A level that takes several electrons at once is the mean of its steps. These levels weren't converged in the cell's size or checked against measurements, and a d or f level can depend strongly on the functional from which G₀W₀ starts.", "host's_gap_eV": 1.2, "levels": {"(−1/−2)": {"r²SCAN+rVV10's_level_as_percent_of_HSE06's_gap": 84, "G₀W₀'s_level_above_its_valence_band_eV": 0.93, "as_percent_of_its_gap": 77, "steps": [{"from_charge": -1, "to_charge": -2, "G₀W₀'s_level_with_the_atoms_held_eV": 1.11, "r²SCAN+rVV10's_relaxation_energy_eV": 0.08, "change_in_a_larger_supercell_eV": -0.1}]}}}}, "HSE06": {"method": {"name": "HSE06 supercell at one k-point, with the atoms relaxed from where r²SCAN+rVV10 left them after a search in PBEsol, and corrected for its size, with r²SCAN+rVV10's changes of energy in a larger supercell of 96 atoms at four k-points", "program": "Our DFT code, after the semilocal runs in VASP 6.6.1, with our own scripts for the search, the relaxations and the size correction", "known_error": "As it's run here, against 33 measured levels of 4d and 5d metals on a site (21 in Si or Ge), this method was 0.12 eV off on average, or 10% of the gap (32% at worst), and mostly too high, where guessing mid-gap is 26% off. Any that it didn't find in the gap (6) count as at its edge. That passed our mark. The tests of the method as it's run here weren't blind: the calculation, and our rules for which values count, were refined after results on those cases had been seen, though nothing was fitted to them."}, "values": {"host_band_gap_eV": 1.09, "stable_charges": [0, -1, -2], "further_charges_may_be_stable": true, "transition_levels": [{"charges": "0/-1", "above_valence_band_eV": 0.44, "below_conduction_band_eV": 0.66, "doubt": "Its hole may be widely spread, which in so small a cell makes it too deep"}, {"charges": "-1/-2", "above_valence_band_eV": 0.81, "below_conduction_band_eV": 0.28}]}}, "DD-RSH-CAM": {"method": {"name": "DD-RSH-CAM supercell at one k-point, with the atoms relaxed from where r²SCAN+rVV10 left them after a search in PBEsol, and corrected for its size, with r²SCAN+rVV10's changes of energy in a larger supercell of 96 atoms at four k-points", "program": "Our DFT code, after the semilocal runs in VASP 6.6.1, with our own scripts for the search, the relaxations and the size correction", "known_error": "As it's run here, against 31 measured levels of 4d and 5d metals on a site (21 in Si or Ge), this method was 0.17 eV off on average, or 13% of the gap (32% at worst), and mostly too high, where guessing mid-gap is 25% off. Any that it didn't find in the gap (6) count as at its edge. That passed our mark. It gave no value for 2 more. The tests of the method as it's run here weren't blind: the calculation, and our rules for which values count, were refined after results on those cases had been seen, though nothing was fitted to them."}, "values": {"host_band_gap_eV": 1.16, "stable_charges": [0, -1, -2], "further_charges_may_be_stable": true, "transition_levels": [{"charges": "0/-1", "below_conduction_band_eV": 0.71, "doubt": "Its hole may be widely spread, which in so small a cell makes it too deep"}, {"charges": "-1/-2", "above_valence_band_eV": 0.82, "below_conduction_band_eV": 0.34}]}}}, "formation_energy_from_the_elements_in_mid_gap": {"about": "The guest comes from its element at 0 K, and any atom that it replaces returns to its own, so no compound limits their chemical potentials. The Fermi level is in the middle of HSE06's gap, and each method has its own lowest charge there. The elements have r²SCAN's structures and magnetic orders in each method, but for weak moments and moves worth under 0.05 eV, and any change that r²SCAN found in a larger supercell is added in each. Unless it's noted otherwise, the r²SCAN and rev-vdW-DF2 values are VASP's, shifted by our DFT code's difference from it on single points in r²SCAN. The HSE06 value comes from the same code and supercells as its levels, with no dispersion forces. The rev-vdW-DF2 value comes from single points in VASP on r²SCAN's structures and spins, at each charge within 0.5 eV of the lowest in r²SCAN. HSE06's and rev-vdW-DF2's formation energies haven't been checked against measurements. HSE06's value rests on elemental Pd, and a hybrid is poorly suited to a metal with partly filled d bands.", "r²SCAN+rVV10": {"program": "VASP, shifted towards our DFT code", "charge": -1, "energy_eV": 1.54}, "HSE06": {"program": "our DFT code", "charge": -1, "energy_eV": 1.29, "by_charge_with_fermi_level_at_valence_band_top_eV": {"0": 1.4, "−1": 1.83, "−2": 2.64}}, "rev-vdW-DF2": {"program": "VASP, shifted towards our DFT code", "charge": -1, "energy_eV": 1.22}, "agreement": {"on_the_sign": "they agree", "spread_eV": 0.32, "spread_as_percent_of_the_mean_size": 24}}, "explaining_quantities": {"about": "These are for the first supercell, and the charges that came out stable, except those whose energy is only an estimate. Each functional relaxes from the last one's structure, and stops once it's predicted to gain under 8 meV more (16 in r²SCAN, after its first step), so distances may be a few hundredths of an Å off its own minimum, or still the last one's. One k-point can split bonds that should be equal, by as much as 6% for a soft centre in a narrow gap, and so a splitting of that size doesn't show a real distortion. A guest's move off its site may be false too. Orbitals are Kohn–Sham ones at the supercell's one k-point, which misses the band edges, and count from that functional's own valence-band top with no correction for the cell's charge, so they aren't transition levels. The nearest atoms needn't all be bonded.", "host_band_edges_on_r²SCAN+rVV10's_structure_with_the_mean_potentials_aligned": {"r²SCAN+rVV10": {"valence_band_top_eV": 0.0, "conduction_band_bottom_eV": 0.73}, "HSE06": {"valence_band_top_eV": -0.23, "conduction_band_bottom_eV": 0.86}}, "host_static_permittivity_in_r²SCAN_principal_values": [13.6, 13.6, 13.6], "r²SCAN+rVV10": {"moments_and_shares": "within VASP's atomic spheres", "nearest_atoms_of_the_replaced_atom_Å": {"Sb": [2.65, 2.65, 2.65, 2.65]}, "by_charge": {"0": {"nearest_atoms_Å": {"Sb": [2.58, 2.59, 2.61, 2.61]}, "guest_off_its_site_Å": 0.09, "largest_move_of_a_host_atom_Å": 0.15, "the_cell's_moment_μB": 1, "moment_on_the_guest_μB": 0.24, "highest_filled_orbital": {"eV": 0.08, "percent_on_the_guest": 31}, "lowest_empty_orbital": {"eV": 0.34, "percent_on_the_guest": 38}}, "-1": {"is_settled": false, "nearest_atoms_Å": {"Sb": [2.58, 2.58, 2.59, 2.59]}, "guest_off_its_site_Å": 0.01, "largest_move_of_a_host_atom_Å": 0.17, "the_cell's_moment_μB": 0, "highest_filled_orbital": {"eV": 0.19, "percent_on_the_guest": 38}, "lowest_empty_orbital": {"eV": 0.55, "percent_on_the_guest": 33}}, "-2": {"nearest_atoms_Å": {"Sb": [2.58, 2.59, 2.59, 2.59]}, "guest_off_its_site_Å": 0.03, "largest_move_of_a_host_atom_Å": 0.13, "the_cell's_moment_μB": 1, "moment_on_the_guest_μB": 0.25, "highest_filled_orbital": {"eV": 0.47, "percent_on_the_guest": 32}, "lowest_empty_orbital": {"eV": 0.81, "percent_on_the_guest": 40}}}}, "HSE06": {"moments_and_shares": "Hirshfeld's and Voronoi's, in our DFT code", "nearest_atoms_of_the_replaced_atom_Å": {"Sb": [2.65, 2.65, 2.66, 2.66]}, "by_charge": {"+1": {"is_settled": false, "nearest_atoms_Å": {"Sb": [2.56, 2.57, 2.62, 2.63]}, "guest_off_its_site_Å": 0.17, "largest_move_of_a_host_atom_Å": 0.25, "the_cell's_moment_μB": 0, "highest_filled_orbital": {"eV": -0.33, "percent_on_the_guest": 13}, "lowest_empty_orbital": {"eV": 0.49, "percent_on_the_guest": 16}}, "0": {"nearest_atoms_Å": {"Sb": [2.59, 2.59, 2.61, 2.61]}, "guest_off_its_site_Å": 0.11, "largest_move_of_a_host_atom_Å": 0.16, "the_cell's_moment_μB": 1, "moment_on_the_guest_μB": 0.28, "highest_filled_orbital": {"eV": 0.01, "percent_on_the_guest": 16}, "lowest_empty_orbital": {"eV": 0.58, "percent_on_the_guest": 18}}, "-1": {"nearest_atoms_Å": {"Sb": [2.58, 2.58, 2.6, 2.61]}, "guest_off_its_site_Å": 0.03, "largest_move_of_a_host_atom_Å": 0.2, "the_cell's_moment_μB": 0, "highest_filled_orbital": {"eV": 0.11, "percent_on_the_guest": 20}, "lowest_empty_orbital": {"eV": 0.84, "percent_on_the_guest": 22}}, "-2": {"nearest_atoms_Å": {"Sb": [2.59, 2.59, 2.6, 2.6]}, "guest_off_its_site_Å": 0.04, "largest_move_of_a_host_atom_Å": 0.14, "the_cell's_moment_μB": 1, "moment_on_the_guest_μB": 0.32, "highest_filled_orbital": {"eV": 0.41, "percent_on_the_guest": 17}, "lowest_empty_orbital": {"eV": 1.17, "percent_on_the_guest": 29}}}}, "DD-RSH-CAM": {"moments_and_shares": "Hirshfeld's and Voronoi's, in our DFT code", "nearest_atoms_of_the_replaced_atom_Å": {"Sb": [2.66, 2.66, 2.66, 2.66]}, "by_charge": {"+1": {"is_settled": false, "nearest_atoms_Å": {"Sb": [2.56, 2.57, 2.61, 2.62]}, "guest_off_its_site_Å": 0.17, "largest_move_of_a_host_atom_Å": 0.26, "the_cell's_moment_μB": 0, "highest_filled_orbital": {"eV": -0.32, "percent_on_the_guest": 12}, "lowest_empty_orbital": {"eV": 0.56, "percent_on_the_guest": 15}}, "0": {"nearest_atoms_Å": {"Sb": [2.58, 2.59, 2.6, 2.6]}, "guest_off_its_site_Å": 0.1, "largest_move_of_a_host_atom_Å": 0.17, "the_cell's_moment_μB": 1, "moment_on_the_guest_μB": 0.29, "highest_filled_orbital": {"eV": 0.0, "percent_on_the_guest": 14}, "lowest_empty_orbital": {"eV": 0.64, "percent_on_the_guest": 15}}, "-1": {"nearest_atoms_Å": {"Sb": [2.57, 2.57, 2.6, 2.6]}, "guest_off_its_site_Å": 0.01, "largest_move_of_a_host_atom_Å": 0.2, "the_cell's_moment_μB": 0, "highest_filled_orbital": {"eV": 0.1, "percent_on_the_guest": 18}, "lowest_empty_orbital": {"eV": 0.9, "percent_on_the_guest": 21}}, "-2": {"nearest_atoms_Å": {"Sb": [2.58, 2.58, 2.59, 2.6]}, "guest_off_its_site_Å": 0.04, "largest_move_of_a_host_atom_Å": 0.15, "the_cell's_moment_μB": 1, "moment_on_the_guest_μB": 0.34, "highest_filled_orbital": {"eV": 0.38, "percent_on_the_guest": 15}, "lowest_empty_orbital": {"eV": 1.25, "percent_on_the_guest": 29}}}}}, "structure": {"host": {"relaxed_in": "r²SCAN+rVV10", "relaxed_by": "our DFT code", "cell": {"a": 4.338, "c": 6.129}, "sites": [["Ga", "1a", 0, 0, 0], ["Al", "1c", 0.5, 0.5, 0.5], ["Sb", "2g", 0, 0.5, 0.2487]], "starting_structure": "an ordered model of a disordered alloy, made by putting other elements into a structure from the Materials Project or the Crystallography Open Database and relaxing it with the learned potential PET-OMat"}, "defect_in_r²SCAN+rVV10": {"supercell_vectors_Å": [[-4.338, -8.677, -6.129], [4.338, -8.677, 6.129], [-8.677, 4.338, 6.129]], "the_16_nearest_atoms_from_the_guest_by_charge_Å": {"0": [["Sb", 2.23, 0.02, -1.3], ["Sb", -2.23, 0.02, -1.31], ["Sb", -0.01, 2.07, 1.58], ["Sb", 0.0, -2.07, 1.59], ["Al", 2.18, -2.11, -2.91], ["Al", 2.19, 2.14, -2.92], ["Al", -2.19, -2.11, -2.95], ["Al", -2.2, 2.13, -2.95], ["Ga", 0.01, -4.28, 0.07], ["Ga", -0.03, 4.29, 0.07], ["Al", 2.17, 2.16, 3.12], ["Al", -2.17, 2.14, 3.13], ["Al", 2.16, -2.16, 3.14], ["Al", -2.16, -2.15, 3.14], ["Ga", -4.44, 0.01, 0.07], ["Ga", 4.45, 0.0, 0.07]], "-1, not settled": [["Sb", -0.01, 2.01, 1.62], ["Sb", 0.02, -2.02, 1.61], ["Sb", -2.13, -0.01, -1.48], ["Sb", 2.14, -0.02, -1.46], ["Ga", -0.03, 4.18, 0.02], ["Ga", 0.02, -4.19, 0.02], ["Al", 2.2, 2.1, -3.05], ["Ga", -4.33, -0.02, -0.07], ["Al", -2.19, -2.13, -3.07], ["Al", -2.21, 2.1, -3.07], ["Ga", 4.34, 0.0, -0.05], ["Al", 2.22, -2.13, -3.06], ["Al", -2.16, -2.16, 3.1], ["Al", -2.18, 2.17, 3.11], ["Al", 2.18, 2.18, 3.1], ["Al", 2.19, -2.18, 3.11]], "-2": [["Sb", -2.12, -0.01, -1.47], ["Sb", 2.14, 0.0, -1.46], ["Sb", 0.0, 2.05, 1.59], ["Sb", 0.01, -2.05, 1.58], ["Ga", -0.04, 4.22, 0.08], ["Ga", 0.01, -4.23, 0.08], ["Al", 2.19, 2.11, -3.03], ["Al", -2.22, 2.1, -3.03], ["Al", 2.21, -2.12, -3.03], ["Al", -2.21, -2.12, -3.04], ["Ga", 4.32, 0.01, -0.02], ["Ga", -4.32, -0.02, -0.06], ["Al", -2.15, -2.18, 3.1], ["Al", -2.15, 2.19, 3.09], ["Al", 2.14, -2.2, 3.11], ["Al", 2.14, 2.21, 3.11]]}}}, "notes": {"on all the methods": ["Charges from +1 to −3 were calculated, in a supercell of 48 atoms whose images lie 11.5 Å apart. There, at one mean-value k-point, away from Γ, VASP relaxed 64 defect structures with PBEsol, and then, with r²SCAN+rVV10, the best at each charge that the defect held. A relaxation stops, often at its first step in the second functional, once it is predicted to gain under 4 meV more in the first or 8 meV in the second (16 after its first step), and that gain is counted. One that runs out of steps may have up to 50 meV left. The size correction (after Kumagai and Oba) uses a static permittivity of 13.6. Of the structures in PBEsol, 44 began from random distortions, at charges of +1, 0, −1, −2 and −3. Where PBEsol left other forms near the best there, the lowest few were relaxed in r²SCAN+rVV10 too. That stage found no clearly lower state that is counted. Since the first supercell's size can decide between close structures, one more of them, at a charge of 0, was relaxed in r²SCAN+rVV10 in a larger one too. No clearly lower state came of that.", "Only the nearest neighbours are listed, so longer bonds may be left out.", "Every value leaves out spin–orbit coupling, which in r²SCAN+rVV10 narrows the host's gap by 0.21 eV (28%).", "The host was relaxed with its symmetry kept. On a coarser k-mesh that both codes took, VASP's gap with the supercell's PAW files differs from our DFT code's in HSE06 by +0.032 eV (+2.9%), and in DD-RSH-CAM by +0.132 eV (+11.2%). The conduction-band bottom is set by our DFT code's gap, so depths below it from VASP's cells would change by as much against VASP's own.", "DD-RSH-CAM's share of exact exchange comes from the electronic permittivity in r²SCAN, and wasn't made self-consistent. Fitted to the screening in the random-phase approximation on r²SCAN's bands, its inverse range is 1.15 Å⁻¹.", "The search can still miss a lower structure. In 91 settled defects of a random sample, twelve further random starting structures at each charge that they held lowered the least energy at some Fermi level by over 0.1 eV in 11, in r²SCAN's first supercell. The median of those falls was 0.4 eV (17% of the gap), and the largest 1.9 eV. Counting unstable charges too, 27 of 424 states fell by over 0.1 eV. This record's values include no such further random structures.", "To scale any error here, 0.1 eV is 9.1% of this crystal's gap in HSE06. The tests and other runs of ours that the methods' notes cite mostly used earlier builds of the programs."], "on r²SCAN+rVV10": ["Aligned by the mean electrostatic potential, HSE06's valence-band top lies 0.23 eV below r²SCAN+rVV10's, and its conduction-band bottom 0.13 eV above r²SCAN+rVV10's, whose gap is 0.73 eV with the supercell's settings. Unless it is said below, a deep level stays put while those edges move, so its depth changes by that edge's shift.", "With r²SCAN+rVV10, VASP also relaxed the states that are stable or nearly so in a larger supercell, of 96 atoms whose images lie 15.0 Å apart, and corrected them likewise. That changed their energies by +0.18 eV at 0, +0.20 eV at −1 and +0.10 eV at −2. In that cell they and the perfect crystal were last relaxed with four k-points in place of one, which by itself changed their energies by up to 0.09 eV, except that a state with a trapped or a widely spread carrier kept one, and takes that change from a state without it. The results include those changes, while the structures and the relaxation that follows a capture are the first cell's. Any other charge takes the change of the nearest one that was repeated. Counting from the valence-band top, the first cell alone gave (0/−1) at 0.33 eV; (−1/−2) at 1.01 eV. Not all of that is settled. A still larger cell might move the formation energy by up to as much again, either way.", "At a charge of 0 the hole has a wide orbital made of the band's own states, so that hole's energy is counted from the valence-band top, and moves with it from r²SCAN to HSE06. It isn't clear whether one of its orbitals shifts with a band edge from r²SCAN to HSE06, which leaves its acceptor level (between 0.20 and 0.58 eV above the valence-band top) unsettled.", "At a charge of −1, it has 4 Sb at 2.59 Å, where Ga had 4 Sb at 2.65 Å. At a charge of −2, with one unpaired electron and 41% of the atoms' spin on one Pd, it has 4 Sb at 2.59 Å, where Ga had 4 Sb at 2.65 Å. At a charge of 0, with one unpaired electron and 42% of the atoms' spin on one Pd, it has 4 Sb at 2.58 to 2.61 Å, where Ga had 4 Sb at 2.65 Å.", "These energies put the crystal 4 meV per atom above its competing phases of other formulas, which is within the functional's error, so it is taken as level with them, which narrows the chemical potentials' range or fixes them.", "The following capture's numbers are only for information, and aren't settled, since a carrier has a wide orbital, which so small a cell confines. At a charge of 0 the defect can capture an electron from the conduction-band bottom, which frees 0.75 eV. The atoms then move, by 4.3 amu^½ Å in mass-weighted distance, and give 0.15 eV to phonons, so the emission peaks at 0.60 eV. By the forces that set off that motion, the phonons' mean energy is 18 meV, and so the Huang–Rhys factor is 8.2. That makes the band 0.12 eV wide at half its height in the cold, and 0.21 eV at 300 K. The two states' parabolas cross 0.63 eV up, which is the classical barrier to capture without light. Any error in HSE06's gap passes into these energies.", "Where Pd has a partly filled d or f shell, its levels are less sure, since r²SCAN misplaces such a shell. The spin isn't settled, since in the first supercell, with two unpaired electrons the charge of −1 lies only about 0.08 eV higher than with none. That near the conduction-band bottom, and at so high a charge, (−1/−2) may not lie in the gap at all, given the error of the correction for the cell's size. No sure result came of the search for a distortion that traps a hole at a charge of −1, so a lower state at a charge of 0 may have been missed.", "These further numbers aren't settled. A state at a charge of +1 isn't counted, since a carrier is too loosely held for this method to be trusted on its energy. If it is counted, then by r²SCAN+rVV10's own states, at +1, 0, −1, −2 and −3, (+1/0) lies 0.06 eV above the valence-band top. A carrier in a wide orbital is counted from its band edge there, and moves with it from r²SCAN to HSE06. The energy of so spread a hole depends on the cell. At its one k-point, the perfect crystal's highest filled level lies 0.16 eV below the valence-band top. At a charge of 0 the search for a trapped hole found one that is bound by 0.46 eV, but its level reached the gap's other edge, where this method can't follow it. The distortion that traps the hole costs 0.08 eV, so that its light would peak at 0.55 eV.", "These numbers aren't settled, and are only for information. Counted from the valence-band top, the runs put the level (0/−1) at 0.34 eV.", "The chemical potentials rest on energies at 0 K in r²SCAN+rVV10, by our DFT code, of the elements, the host and any competing phases, each relaxed within its symmetry and searched for lower magnetic states in small cells. Those phases were picked from lists of known and predicted crystals by earlier calculations and learned potentials' estimates, so one may have been missed. Unmeasured cells that seem to be only the host with a little of the guest weren't counted."], "on HSE06": ["Our DFT code then relaxed the perfect cell and eight of the defect's structures in HSE06, on the same lattice but without dispersion forces. The perfect cell's atoms moved by up to 0.01 Å, which gained 0.00 eV, and the defect's structures were given the same moves beforehand. The valence-band top and the gap of 1.09 eV are HSE06's by our DFT code for the crystal's own cell, whose atoms were relaxed likewise, but on a k-mesh and with its symmetry kept. That hardly changed the gap.", "A carrier that is widely spread in r²SCAN isn't shown to be localised in the hybrid. In so small a cell such a hole's exchange with itself and the size correction tend to make its level too deep, and it may really be shallow.", "A charge of +1 isn't counted, since its last carriers may belong to the host, and stay near the defect only in so small a cell. But it may be a real state of the defect.", "At each structure's end our DFT code searched for a lower electronic state, with the net spin free. The atoms were held in that search, so it can miss a state that is lower only once they have moved. For the states that count it found none more than 0.03 eV lower.", "With r²SCAN+rVV10, VASP also relaxed the states that are stable or nearly so in a larger supercell, of 96 atoms whose images lie 15.0 Å apart, and corrected them likewise. That changed their energies by +0.18 eV at 0, +0.20 eV at −1 and +0.10 eV at −2. In that cell they and the perfect crystal were last relaxed with four k-points in place of one, which by itself changed their energies by up to 0.09 eV, except that a state with a trapped or a widely spread carrier kept one, and takes that change from a state without it. HSE06 wasn't run in that cell, and its energies at those charges are given the same changes. Any other charge takes the change of the nearest one that was repeated.", "As the Fermi level rises through the gap, the defect's charge seems to go from +1 to 0, then −1, then −2. (+1/0) isn't settled, and came out 0.16 eV above the valence-band top and 0.93 eV below the conduction-band bottom. (0/−1) lies 0.44 eV above the valence-band top and 0.66 eV below the conduction-band bottom. (−1/−2) lies 0.81 eV above the valence-band top and 0.28 eV below the conduction-band bottom.", "Counting from the valence-band top, the study from r²SCAN+rVV10's energies, in the same gap, has (0/−1) at 0.34 eV; (−1/−2) at 0.91 eV. Not all of that study's levels are settled.", "At a charge of −1, it has 4 Sb at 2.58 to 2.61 Å, where Ga had 4 Sb at 2.65 Å. At a charge of 0, with one unpaired electron and 52% of the atoms' spin on one Pd and two Sb, it has 4 Sb at 2.59 to 2.61 Å, where Ga had 4 Sb at 2.65 Å. At a charge of −2, with one unpaired electron and 61% of the atoms' spin on one Pd and two Sb, it has 4 Sb at 2.59 Å, where Ga had 4 Sb at 2.65 Å. At a charge of +1, it has 4 Sb at 2.56 to 2.63 Å, where Ga had 4 Sb at 2.65 Å.", "The defect's own relaxation in HSE06 gained 0.01 eV at +1, 0.01 eV at 0, 0.01 eV at −1, 0.00 eV at −2 and 0.00 eV at −3.", "The following capture's numbers are only for information, and aren't settled, since a carrier has a wide orbital, which so small a cell confines. At a charge of 0 the defect can capture an electron from the conduction-band bottom, which frees 0.66 eV. The atoms then move, by 4.4 amu^½ Å in mass-weighted distance, and give 0.16 eV to phonons, so the emission peaks at 0.49 eV. By the forces that set off that motion, the phonons' mean energy is 18 meV, and so the Huang–Rhys factor is 9.2. That makes the band 0.13 eV wide at half its height in the cold, and 0.22 eV at 300 K. The two states' parabolas cross 0.37 eV up, which is the classical barrier to capture without light. Any error in HSE06's gap passes into these energies.", "Where Pd has a partly filled d or f shell, its levels are less sure, since its starting structures and spins come from semilocal functionals, and a hybrid too can misplace such a shell. That near the conduction-band bottom, and at so high a charge, (−1/−2) may not lie in the gap at all, given the error of the correction for the cell's size. No sure result came of the search for a distortion that traps a hole at a charge of −1, so a lower state at a charge of 0 may have been missed."], "on DD-RSH-CAM": ["Our DFT code then relaxed the perfect cell and eight of the defect's structures in DD-RSH-CAM, on the same lattice but without dispersion forces. The perfect cell's atoms moved by up to 0.02 Å, which gained 0.02 eV, and the defect's structures were given the same moves beforehand. The valence-band top and the gap of 1.16 eV are DD-RSH-CAM's by our DFT code for the crystal's own cell, whose atoms were relaxed likewise, but on a k-mesh and with its symmetry kept. That narrowed the gap by 0.01 eV. DD-RSH-CAM's share of exact exchange falls from 100% at short range to 8% at long range, which is the inverse of the crystal's electronic permittivity, and is half way between at 0.4 Å.", "A carrier that is widely spread in r²SCAN isn't shown to be localised in the hybrid. In so small a cell such a hole's exchange with itself and the size correction tend to make its level too deep, and it may really be shallow.", "A charge of +1 isn't counted, since its last carriers may belong to the host, and stay near the defect only in so small a cell. But it may be a real state of the defect.", "At each structure's end our DFT code searched for a lower electronic state, with the net spin free. The atoms were held in that search, so it can miss a state that is lower only once they have moved. For the states that count it found none more than 0.03 eV lower.", "With r²SCAN+rVV10, VASP also relaxed the states that are stable or nearly so in a larger supercell, of 96 atoms whose images lie 15.0 Å apart, and corrected them likewise. That changed their energies by +0.18 eV at 0, +0.20 eV at −1 and +0.10 eV at −2. In that cell they and the perfect crystal were last relaxed with four k-points in place of one, which by itself changed their energies by up to 0.09 eV, except that a state with a trapped or a widely spread carrier kept one, and takes that change from a state without it. DD-RSH-CAM wasn't run in that cell, and its energies at those charges are given the same changes. Any other charge takes the change of the nearest one that was repeated.", "As the Fermi level rises through the gap, the defect's charge seems to go from +1 to 0, then −1, then −2. (+1/0) isn't settled, and came out 0.19 eV above the valence-band top and 0.97 eV below the conduction-band bottom. (0/−1) lies 0.45 eV above the valence-band top and 0.71 eV below the conduction-band bottom. (−1/−2) lies 0.82 eV above the valence-band top and 0.34 eV below the conduction-band bottom.", "Counting from the valence-band top, the study from r²SCAN+rVV10's energies, in HSE06's gap of 1.1 eV, has (0/−1) at 0.34 eV; (−1/−2) at 0.91 eV. That puts (0/−1) 0.75 eV and (−1/−2) 0.18 eV below HSE06's conduction-band bottom. Not all of that study's levels are settled.", "At a charge of −1, it has 4 Sb at 2.57 to 2.60 Å, where Ga had 4 Sb at 2.66 Å. At a charge of 0, with one unpaired electron and 52% of the atoms' spin on one Pd and two Sb, it has 4 Sb at 2.59 Å, where Ga had 4 Sb at 2.66 Å. At a charge of −2, with one unpaired electron and 62% of the atoms' spin on one Pd and two Sb, it has 4 Sb at 2.59 Å, where Ga had 4 Sb at 2.66 Å. At a charge of +1, it has 4 Sb at 2.56 to 2.62 Å, where Ga had 4 Sb at 2.66 Å.", "The defect's own relaxation in DD-RSH-CAM gained 0.01 eV at +1, 0.01 eV at 0, 0.01 eV at −1, 0.01 eV at −2 and 0.01 eV at −3.", "The following capture's numbers are only for information, and aren't settled, since a carrier has a wide orbital, which so small a cell confines. At a charge of 0 the defect can capture an electron from the conduction-band bottom, which frees 0.71 eV. The atoms then move, by 4.6 amu^½ Å in mass-weighted distance, and give 0.16 eV to phonons, so the emission peaks at 0.54 eV. By the forces that set off that motion, the phonons' mean energy is 17 meV, and so the Huang–Rhys factor is 9.8. That makes the band 0.12 eV wide at half its height in the cold, and 0.22 eV at 300 K. The two states' parabolas cross 0.45 eV up, which is the classical barrier to capture without light. Any error in DD-RSH-CAM's gap passes into these energies.", "Where Pd has a partly filled d or f shell, its levels are less sure, since its starting structures and spins come from semilocal functionals, and a hybrid too can misplace such a shell. No sure result came of the search for a distortion that traps a hole at a charge of −1, so a lower state at a charge of 0 may have been missed."]}, "run_times": ["HSE06 single point, with a search for lower states, in our DFT code, 2 runs (48 atoms): 156 to 167 s each on 8 vCPUs (AMD EPYC, Intel Xeon).", "HSE06 relaxation, with a search for lower states, in our DFT code, 9 runs (48 atoms): 399 to 2,731 s each on 8 vCPUs (AMD EPYC, Intel Xeon).", "HSE06 band edges of the host in our DFT code, 2 runs (4 atoms): 12 to 14 s each on 16 vCPUs (Intel Xeon).", "HSE06 relaxation of the host's own cell in our DFT code (4 atoms): 20 s on 8 vCPUs (Intel Xeon).", "DD-RSH-CAM single point, with a search for lower states, in our DFT code, 2 runs (48 atoms): 155 to 342 s each on 8 vCPUs (AMD EPYC, Intel Xeon).", "DD-RSH-CAM relaxation, with a search for lower states, in our DFT code, 9 runs (48 atoms): 171 to 2,417 s each on 8 vCPUs (AMD EPYC, Intel Xeon).", "DD-RSH-CAM band edges of the host in our DFT code, 2 runs (4 atoms): 16 to 21 s each on 16 vCPUs (Intel Xeon).", "DD-RSH-CAM relaxation of the host's own cell in our DFT code (4 atoms): 11 s on 8 vCPUs (AMD EPYC).", "HSE06 single point of a reference in our DFT code, 2 runs (1 to 4 atoms): 12 to 24 s each on 8 vCPUs (AMD EPYC).", "r²SCAN+rVV10 single point, with a search for lower states, in our DFT code, 4 runs (48 atoms): 48 to 257 s each on 8 vCPUs (AMD EPYC, Intel Xeon).", "r²SCAN+rVV10 single point of a reference in our DFT code, 2 runs (1 to 4 atoms): 3 to 4 s each on 8 vCPUs (AMD EPYC, Intel Xeon).", "G₀W₀ of the host in our DFT code (4 atoms): 17 s on 16 vCPUs (AMD EPYC).", "G₀W₀ of a doped supercell in our DFT code (48 atoms): 150 s on 16 vCPUs (Intel Xeon)."]}